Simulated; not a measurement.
{"formula": "(NH4)2SrFe(CN)6", "space_group": "P2_1/c", "property": "dielectric response", "method": {"name": "r²SCAN perturbation theory for the field, and r²SCAN+rVV10 finite displacements for the vibrations, at 0 K", "program": "dft", "known_error": "In our tests against measurements, in r²SCAN, electronic permittivities under 5, in transition metals' compounds, were typically 10% off (4 crystals), and static ones under 20 were 4% off (85, mostly measured at room temperature), but no tested crystal was molecular or hydrogen-bonded."}, "notes": ["Harmonic stretches of bonds to H lie several per cent above the real ones.", "Any group that turns in the real crystal, and would add to the static permittivity, is held here in one orientation.", "The indices and the reflectance, at normal incidence, hold well below the gap and above the vibrations, and the polarisability is by Clausius and Mossotti's relation. A single permittivity is a mean over directions, and the single index and the reflectance follow from the mean electronic permittivity. The principal indices are listed lowest first, and the birefringence is their spread.", "Tensors have x along a and y in the plane of a and b, and a Born tensor is that of the atom at its site's listed position, with a row for each direction of the field. An element's sites are numbered in the structure's order.", "The listed frequencies are harmonic, at Γ and transverse, with each degenerate set given once. Stability away from Γ wasn't calculated.", "The remaining notes are on the crystal's structure and ground state.", "The gap in r²SCAN+rVV10 is typically 20 to 30% too narrow, by our tests."], "structure": {"cell": {"a": 7.386, "b": 7.401, "c": 13.087, "beta": 124.45}, "sites": [["Sr", "2a", 0, 0, 0], ["Fe", "2d", 0.5, 0, 0.5], ["C", "4e", 0.2775, 0.0268, 0.3326], ["C", "4e", 0.305, 0.6179, 0.0265], ["C", "4e", 0.4167, 0.2207, 0.5322], ["N", "4e", 0.1352, 0.0502, 0.2281], ["N", "4e", 0.1843, 0.6867, 0.0458], ["N", "4e", 0.238, 0.0369, 0.7499], ["N", "4e", 0.3627, 0.1423, 0.0523], ["H", "4e", 0.1174, 0.0003, 0.7627], ["H", "4e", 0.2075, 0.5255, 0.171], ["H", "4e", 0.2333, 0.1748, 0.7408], ["H", "4e", 0.389, -0.0058, 0.8254]], "relaxed_in": "r²SCAN+rVV10", "starting_structure": "a measured one from the Crystallography Open Database"}, "values": {"static_permittivity": 5.79, "electronic_permittivity": 2.74, "ionic_permittivity": 3.05, "refractive_index": 1.65, "principal_refractive_indices": [1.648, 1.653, 1.661], "birefringence": 0.013, "reflectance_below_the_gap": 0.061, "electronic_polarisability_Å3_per_formula_unit": 25.8, "static_permittivity_tensor": [[5.61, 0, -0.01], [0, 5.74, 0], [-0.01, 0, 6.0]], "electronic_permittivity_tensor": [[2.76, 0, 0.01], [0, 2.72, 0], [0.01, 0, 2.73]], "born_charges_e": [{"site": "Sr", "mean": 2.79, "tensor": [[2.77, -0.39, 0.31], [0.36, 2.78, 0.08], [-0.28, 0.2, 2.83]]}, {"site": "Fe", "mean": -2.57, "tensor": [[-2.52, 0.03, -0.11], [0.05, -2.51, 0.15], [0, 0, -2.69]]}, {"site": "C1", "mean": 1.04, "tensor": [[0.41, -0.1, 0.52], [-0.11, 0.34, -0.36], [0.48, -0.28, 2.38]]}, {"site": "C2", "mean": 0.95, "tensor": [[1.8, -0.76, -0.27], [-0.8, 0.7, 0.18], [-0.27, 0.16, 0.34]]}, {"site": "C3", "mean": 0.97, "tensor": [[0.75, -0.83, -0.17], [-0.8, 1.8, 0.28], [-0.19, 0.34, 0.36]]}, {"site": "N1", "mean": -1.51, "tensor": [[-1.0, 0.03, -0.37], [-0.05, -0.86, 0.26], [-0.31, 0.22, -2.68]]}, {"site": "N2", "mean": -1.4, "tensor": [[-2.05, 0.72, 0.29], [0.73, -1.33, -0.01], [0.31, 0.05, -0.84]]}, {"site": "N3", "mean": -0.72, "tensor": [[-0.78, 0.16, 0.15], [0.22, -0.69, 0.14], [-0.16, -0.15, -0.68]]}, {"site": "N4", "mean": -1.44, "tensor": [[-1.37, -0.73, -0.02], [-0.8, -2.07, 0.33], [0.02, 0.37, -0.87]]}, {"site": "H1", "mean": 0.49, "tensor": [[1.01, 0.17, 0.02], [0.1, 0.25, 0.02], [0.3, 0.06, 0.22]]}, {"site": "H2", "mean": 0.52, "tensor": [[0.52, 0.37, -0.43], [0.13, 0.32, -0.19], [-0.27, -0.29, 0.72]]}, {"site": "H3", "mean": 0.43, "tensor": [[0.24, -0.04, 0.03], [-0.08, 0.81, 0.07], [-0.07, 0.24, 0.24]]}, {"site": "H4", "mean": 0.55, "tensor": [[0.33, -0.13, 0.17], [-0.36, 0.6, -0.47], [0.3, -0.31, 0.74]]}], "infrared_active_frequencies_cm-1": [48, 50, 61, 64, 75, 84, 94, 101, 106, 112, 118, 120, 128, 142, 149, 165, 168, 181, 184, 190, 199, 221, 225, 240, 241, 247, 254, 328, 336, 347, 349, 386, 387, 462, 462, 464, 465, 472, 472, 503, 503, 513, 513, 518, 519, 631, 634, 637, 640, 641, 642, 1455, 1456, 1457, 1458, 1491, 1498, 1719, 1721, 1724, 1728, 2060, 2068, 2080, 2081, 2083, 2085, 3161, 3161, 3202, 3202, 3241, 3242, 3361, 3367], "permittivity_that_each_adds": [0.14, 0.0, 0.11, 0.0, 0.04, 0.0, 0.13, 0.13, 0.08, 0.03, 0.03, 0.12, 0.12, 0.01, 0.09, 0.18, 0.46, 0.3, 0.12, 0.08, 0.03, 0.01, 0.14, 0.08, 0.14, 0.15, 0.06, 0.0, 0.0, 0.0, 0.01, 0.0, 0.0, 0.0, 0.01, 0.01, 0.0, 0.0, 0.01, 0.0, 0.0, 0.0, 0.0, 0.0, 0.0, 0.02, 0.02, 0.01, 0.0, 0.02, 0.01, 0.01, 0.0, 0.01, 0.0, 0.01, 0.0, 0.0, 0.0, 0.0, 0.0, 0.03, 0.0, 0.02, 0.02, 0.01, 0.0, 0.01, 0.0, 0.0, 0.01, 0.0, 0.01, 0.01, 0.0], "other_optical_frequencies_cm-1": [69, 78, 80, 96, 102, 112, 138, 151, 156, 161, 169, 175, 200, 212, 227, 235, 240, 252, 328, 331, 345, 347, 365, 365, 371, 373, 378, 381, 391, 393, 453, 453, 457, 458, 473, 475, 539, 540, 547, 548, 550, 551, 1453, 1453, 1457, 1461, 1491, 1496, 1720, 1721, 1724, 1730, 2086, 2099, 2102, 2103, 2160, 2160, 3158, 3163, 3201, 3218, 3242, 3246, 3362, 3371], "highest_polar_longitudinal_frequency_cm-1": 3377}, "ground_state": {"method": "r²SCAN+rVV10", "program": "dft", "energy_above_hull_meV_per_atom": 107, "magnetic_order": "none"}, "notes_on_the_results": {"notes": ["Of the 3.05 that the ions add to the mean permittivity, 0.46 comes from the vibration at 168 cm⁻¹ (kinetic energy 51% N, 17% Sr, 13% H and 12% Fe) and 0.30 from that at 181 cm⁻¹ (75% N and 10% H). The lowest vibration that adds 0.1 or more is at 48 cm⁻¹ (29% N, 27% Sr, 23% C and 20% Fe), and adds 0.14. The polar vibrations' mean frequency, weighted by what each adds and taken over inverse squares, is 121 cm⁻¹.", "The lowest optical vibration's kinetic energy is 29% N, 27% Sr, 23% C and 20% Fe, and the highest one's 92% H.", "The structure's symmetry forbids piezoelectricity."]}, "run_times": {"this_property": ["r²SCAN+rVV10 finite-difference Γ-point phonons with their ground state (48 atoms, 18 k-points): 10 min on 16 vCPUs (Intel Xeon).", "r²SCAN DFPT permittivity and Born charges with their ground state (48 atoms, 18 k-points, further k-points of its own for the field's response): 26 s on 16 vCPUs (Intel Xeon).", "Together these used 2.8 vCPU-hours."]}}